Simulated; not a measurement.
{"material": "amorphous Sn₇₄In₁₉Si₇ oxide", "family": "amorphous oxide semiconductors", "design": {"base": "Sn", "second": "In", "second_percent": 19, "third": "Si", "third_percent": 7, "fourth": null, "fourth_percent": 0}, "nominal_atomic_percent": {"In": 6.54, "O": 65.58, "Si": 2.41, "Sn": 25.47}, "method": "One cell of this glass, which learned potentials quenched from the melt and DFT then relaxed. One cell's values scatter about the glass's. Springs kept the hot anions from pairing. So fast a quench leaves more disorder than a real glass has, and the composition may really crystallise or unmix. VASP then calculated the cells in r²SCAN+rVV10 at one k-point, without spin. A cell counts as relaxed if no force is over 0.15 eV/Å. A learned potential proposes how the ions follow a strain or a field, and directions in which it slides are pinned. That can leave one cell's modulus a fifth too high. The moduli are Voigt's averages, an upper bound. Neighbours are counted within 1.32 times the cation's usual distance to its three nearest anions, and their means are over the cations. The mean bond length averages each kind of bond's median. The formation energy is from the elements' crystals and molecules, whose runs had their own cutoff and k-meshes, with no correction. The electrons' responses are plain r²SCAN's. ε∞ is from our DFT code, by perturbation theory on a 3×3×3 mesh, with the cells as VASP had relaxed them. The ions' part of κ is VASP's, with Born charges from a finite field at one k-point. The spectrum is VASP's, of independent electrons on a 3×3×3 mesh, with the empty bands raised by HSE06's shift. Tauc's line is fitted where α is 30,000 to 200,000 per cm, and no gap is given where it ends well below the cells' lowest transitions. The index is at 633 nm, from our DFT code's ε∞, with that spectrum's dispersion.", "check_against_measurements": {"summary": "Against measurements on dense films and bulk glasses of oxides and oxynitrides, this method's mean error, and its root-mean-square error in a change, were: density 1% low and 5% (45 cases); Young's modulus 18% low and 21% (29 cases); index 1% high and 3% (34 cases); dielectric constant κ 3% low and 37% (76 cases); Tauc gap 13% low and 23% (31 cases, and 1 with no value). Over amorphous materials of all sorts, they were 1% high and 2% for 50 bond lengths, and 1% high and 13% for 53 coordination numbers. No formation energy or thermal conductivity was compared. Those cases had ε∞ from VASP's finite field at one k-point, so the index and κ with our DFT code's ε∞ haven't been compared with measurements.", "properties": {"density": {"bar": "met", "least_change_taken_as_resolved": "12%"}, "Young's modulus": {"bar": "missed, with an error in a change of 21% (23% among films), against a bar of 11% and 64% for predicting no change", "least_change_taken_as_resolved": "26%"}, "refractive index": {"bar": "missed, with an error in a change of 4.1% among films, against a bar of 3.5% and 19% for predicting no change", "least_change_taken_as_resolved": "7%"}, "dielectric constant κ": {"bar": "missed, with an error in a change of 37% (45% among films), against a bar of 15% and 90% for predicting no change", "least_change_taken_as_resolved": "57%"}, "mean bond length": {"bar": "missed, with an error in a change of 2.7% among films, against a bar of 2% and 22% for predicting no change", "least_change_taken_as_resolved": "4%"}, "mean coordination number": {"bar": "missed, with an error in a change of 13% (15% among films), against a bar of 10% and 69% for predicting no change", "least_change_taken_as_resolved": "17%"}}}, "atoms_in_the_cell": {"In": 6, "O": 65, "Si": 3, "Sn": 25}, "density_g_per_cm3": 6.334, "youngs_modulus_gpa": 127.672, "mean_coordination": 5.676, "mean_bond_length_angstrom": 2.055, "formation_energy_ev_per_atom": -1.846, "static_dielectric_constant": 13.578, "refractive_index": 2.108, "bulk_modulus_gpa": 104.534, "shear_modulus_gpa": 49.239, "electronic_dielectric_constant": 4.201, "hse06_gap_between_levels_at_gamma_ev": 2.088, "failures": [], "structure_from_the_learned_potential": {"cubic_cell_side_angstrom": 10.803, "positions_angstrom": {"In": [[8.313, 10.635, 1.135], [8.159, 4.674, 7.678], [9.172, 7.211, 10.415], [3.596, 1.685, 10.316], [6.069, 7.308, 4.645], [0.186, 2.177, 2.477]], "O": [[6.689, 0.843, 1.9], [6.519, 2.944, 3.6], [8.108, 2.926, 9.126], [3.888, 4.22, 3.833], [3.926, 10.456, 9.565], [4.28, 7.102, 3.579], [0.698, 3.002, 6.782], [9.823, 1.041, 5.373], [4.476, 7.341, 0.251], [5.393, 4.813, 1.511], [4.814, 7.129, 6.278], [1.967, 8.379, 0.526], [2.208, 8.98, 3.223], [5.21, 1.556, 5.889], [9.818, 10.696, 10.476], [5.603, 9.416, 4.892], [2.362, 6.13, 2.206], [8.246, 6.139, 2.475], [8.662, 4.134, 5.606], [7.805, 3.627, 1.501], [3.958, 2.481, 1.46], [1.456, 3.749, 1.887], [1.317, 5.039, 4.547], [10.422, 3.836, 9.224], [9.764, 8.563, 1.211], [1.31, 0.409, 1.835], [6.382, 3.714, 7.108], [4.902, 6.352, 8.736], [9.865, 9.48, 4.096], [8.03, 9.647, 6.759], [10.733, 7.112, 3.541], [4.734, 9.506, 1.52], [7.544, 0.251, 4.426], [1.409, 1.801, 4.232], [3.932, 4.517, 6.359], [10.13, 0.777, 8.023], [2.218, 0.573, 7.608], [7.0, 7.6, 10.757], [5.697, 8.766, 8.311], [8.144, 7.493, 4.899], [1.793, 2.701, 9.98], [5.747, 1.734, 10.524], [9.978, 3.979, 3.436], [10.425, 5.352, 0.739], [5.615, 4.238, 9.688], [9.417, 0.781, 2.724], [6.375, 5.24, 4.677], [10.744, 8.426, 6.543], [0.325, 6.751, 9.516], [2.066, 5.385, 8.161], [10.033, 5.922, 6.985], [2.07, 7.202, 5.826], [4.295, 0.69, 3.475], [9.17, 8.448, 8.717], [1.438, 10.782, 9.89], [4.134, 2.576, 8.438], [8.112, 5.483, 9.825], [1.623, 10.274, 5.288], [3.068, 4.893, 10.562], [6.961, 0.766, 7.905], [10.062, 2.295, 0.539], [7.405, 9.12, 2.468], [7.191, 6.71, 7.398], [2.307, 8.704, 8.292], [7.216, 10.182, 10.207]], "Si": [[5.629, 7.295, 7.65], [2.495, 10.226, 8.713], [9.154, 0.188, 4.221]], "Sn": [[3.395, 4.377, 1.812], [0.494, 5.381, 2.623], [5.832, 10.318, 3.076], [2.446, 0.225, 3.546], [1.149, 7.191, 7.732], [10.627, 4.324, 5.654], [6.0, 2.683, 1.552], [8.535, 10.387, 8.634], [8.908, 7.921, 3.05], [0.816, 1.105, 6.235], [5.933, 5.922, 10.675], [1.142, 4.887, 10.005], [3.367, 7.91, 1.865], [3.258, 5.816, 4.94], [3.924, 4.581, 8.446], [8.837, 7.772, 6.78], [5.491, 9.079, 10.343], [8.983, 3.882, 10.723], [7.908, 4.467, 3.57], [0.899, 8.492, 4.739], [0.619, 9.734, 0.645], [0.138, 1.707, 9.585], [5.386, 3.46, 5.271], [6.188, 2.456, 8.707], [6.445, 0.03, 6.112]]}}, "structure_relaxed_by_dft": {"cubic_cell_side_angstrom": 10.782, "positions_angstrom": {"In": [[8.291, 10.6, 1.131], [8.137, 4.653, 7.669], [9.152, 7.199, 10.398], [3.569, 1.678, 10.306], [6.071, 7.282, 4.59], [0.18, 2.177, 2.483]], "O": [[6.68, 0.835, 1.906], [6.504, 2.919, 3.602], [8.095, 2.888, 9.125], [3.881, 4.217, 3.831], [3.924, 10.422, 9.556], [4.272, 7.086, 3.552], [0.716, 2.996, 6.794], [9.811, 1.063, 5.353], [4.462, 7.325, 0.235], [5.387, 4.803, 1.512], [4.807, 7.083, 6.228], [1.959, 8.37, 0.509], [2.202, 8.969, 3.205], [5.2, 1.539, 5.9], [9.793, 10.677, 10.437], [5.583, 9.378, 4.893], [2.35, 6.127, 2.188], [8.204, 6.128, 2.471], [8.665, 4.122, 5.619], [7.784, 3.616, 1.505], [3.935, 2.469, 1.471], [1.453, 3.739, 1.893], [1.324, 5.038, 4.547], [10.38, 3.849, 9.186], [9.743, 8.558, 1.213], [1.312, 0.418, 1.836], [6.368, 3.696, 7.095], [4.887, 6.338, 8.705], [9.845, 9.466, 4.09], [8.031, 9.631, 6.733], [10.714, 7.1, 3.531], [4.724, 9.493, 1.516], [7.52, 0.25, 4.431], [1.425, 1.822, 4.236], [3.914, 4.494, 6.357], [10.132, 0.761, 7.984], [2.232, 0.572, 7.588], [6.987, 7.595, 10.722], [5.678, 8.753, 8.253], [8.139, 7.468, 4.888], [1.779, 2.72, 9.953], [5.727, 1.72, 10.511], [9.952, 3.978, 3.43], [10.39, 5.343, 0.744], [5.606, 4.224, 9.671], [9.392, 0.779, 2.713], [6.375, 5.219, 4.681], [10.723, 8.43, 6.526], [0.326, 6.752, 9.51], [2.049, 5.373, 8.133], [10.047, 5.933, 6.971], [2.075, 7.204, 5.816], [4.297, 0.7, 3.489], [9.155, 8.431, 8.7], [1.448, 0.001, 9.875], [4.111, 2.561, 8.436], [8.086, 5.469, 9.801], [1.626, 10.259, 5.28], [3.063, 4.891, 10.539], [6.956, 0.762, 7.891], [10.048, 2.292, 0.533], [7.38, 9.086, 2.469], [7.182, 6.691, 7.378], [2.296, 8.677, 8.287], [7.197, 10.158, 10.18]], "Si": [[5.615, 7.267, 7.608], [2.496, 10.203, 8.695], [9.131, 0.193, 4.216]], "Sn": [[3.39, 4.374, 1.812], [0.494, 5.372, 2.62], [5.819, 10.292, 3.078], [2.447, 0.235, 3.545], [1.129, 7.178, 7.714], [10.629, 4.325, 5.67], [5.98, 2.665, 1.554], [8.525, 10.369, 8.616], [8.892, 7.901, 3.042], [0.819, 1.105, 6.229], [5.925, 5.912, 10.652], [1.134, 4.884, 9.979], [3.359, 7.899, 1.85], [3.272, 5.818, 4.951], [3.908, 4.566, 8.435], [8.824, 7.759, 6.763], [5.472, 9.067, 10.301], [8.958, 3.875, 10.708], [7.891, 4.445, 3.565], [0.905, 8.481, 4.726], [0.62, 9.729, 0.641], [0.13, 1.727, 9.545], [5.36, 3.438, 5.262], [6.168, 2.439, 8.693], [6.42, 0.003, 6.114]]}}, "run_times": ["r²SCAN response to a field in our DFT code, 4 runs (96 to 104 atoms): 26 to 34 s each on one H100."]}